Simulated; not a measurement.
{"formula": "CsCuO2", "space_group": "Cmcm", "property": "electronic permittivity and Born charges", "method": {"name": "HSE06 perturbation theory, with the ions held, on the structure from r²SCAN", "program": "dft", "known_error": "In our tests of HSE06 on 19 crystals without moments, the electronic permittivity was typically 2% from the measured one, and at worst 35% too low."}, "notes": ["The indices and the reflectance, at normal incidence, hold well below the gap and above the vibrations, and the polarisability is by Clausius and Mossotti's relation. A single permittivity is a mean over directions, and the single index and the reflectance follow from the mean electronic permittivity. The principal indices are listed lowest first, and the birefringence is their spread.", "Tensors have x along a and y in the plane of a and b, and a Born tensor is that of the atom at its site's listed position, with a row for each direction of the field.", "The structure's stability wasn't tested in HSE06.", "The remaining notes are on the crystal's structure and ground state.", "In our tests on oxides and fluorides of Cu or Ag that is beyond divalent, the gap in r²SCAN was typically 45 to 65% narrower than HSE06's, which may itself be too wide."], "caution": "Some of these results are doubtful; see the notes after them.", "values": {"electronic_permittivity": 3.47, "refractive_index": 1.86, "principal_refractive_indices": [1.529, 1.726, 2.258], "birefringence": 0.728, "reflectance_below_the_gap": 0.091, "electronic_polarisability_Å3_per_formula_unit": 9.46, "electronic_permittivity_tensor": [[2.34, 0, 0], [0, 2.98, 0], [0, 0, 5.1]], "born_charges_e": [{"site": "Cs", "mean": 1.34, "tensor": [[1.43, 0, 0], [0, 1.54, 0], [0, 0, 1.06]]}, {"site": "Cu", "mean": 1.98, "tensor": [[0.3, 0, 0], [0, 0.93, 0], [0, 0, 4.71]]}, {"site": "O", "mean": -1.66, "tensor": [[-0.86, 0, 0], [0, -1.23, 0.02], [0, 0.05, -2.88]]}]}, "structure": {"cell": {"a": 5.32, "b": 12.168, "c": 5.418}, "sites": [["Cs", "4c", 0, 0.1847, 0.25], ["Cu", "4c", 0, 0.4983, 0.25], ["O", "8f", 0, 0.4002, -0.0032]], "relaxed_in": "r²SCAN", "starting_structure": "a measured one from the Crystallography Open Database"}, "ground_state": {"method": "r²SCAN", "program": "dft", "energy_above_hull_meV_per_atom": 0, "magnetic_order": "none"}, "notes_on_the_results": {"notes": ["Where the gap without exact exchange is narrow or closed, as it is here, HSE06's electronic permittivity can be far off."]}, "run_times": {"this_property": ["HSE06 single point (8 atoms, 36 k-points): 11 s on 16 vCPUs (AMD EPYC).", "HSE06 DFPT permittivity and Born charges with their ground state (8 atoms, 36 k-points, further k-points of its own for the field's response): 70 s on 16 vCPUs (AMD EPYC).", "Together these used 22 vCPU-minutes."]}}